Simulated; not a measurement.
{"formula": "Rb2PtCl6", "space_group": "Fm-3m", "property": "point defect", "of": {"defect": "interstitial H"}, "method": {"name": "HSE06 supercell at one k-point, with the atoms held where r²SCAN+rVV10 left them after a search in PBEsol, and corrected for its size", "program": "VASP 6.6.1, with our DFT code for the band gap and the permittivities, and pydefect 0.10.1 for the correction"}, "notes": ["Charges from +1 to −1 were calculated, in a supercell of 54 atoms whose images lie 12.0 Å apart. There, at one mean-value k-point, away from Γ, VASP relaxed eleven defect structures with PBEsol, and then, with r²SCAN+rVV10, the best at each charge that the defect held. A relaxation stops, often at its first step in the second functional, once it is predicted to gain under 4 meV more in the first or 8 meV in the second, and that gain is counted. One that runs out of steps may have up to 50 meV left. The size correction (after Kumagai and Oba) uses a static permittivity of 5.4.", "Only its likeliest places were calculated, so a lower one may have been missed. Only the nearest neighbours are listed, so longer bonds may be left out.", "The remaining notes are on the crystal's structure and ground state.", "In our tests on compounds of Rh, Ir, Pd, Pt or Au with oxygen or a halogen, the gap in r²SCAN+rVV10 was typically 30 to 50% narrower than HSE06's, which may itself be too wide.", "With spin–orbit coupling a gap in r²SCAN+rVV10 is usually too narrow, so it needn't be nearer the real one than the gap without."], "caution": "Some of these results are doubtful; see the notes after them.", "values": {"host_band_gap_eV": 3.15, "stable_charges": [1, 0, -1], "transition_levels": [{"charges": "+1/0", "above_valence_band_eV": 1.86, "below_conduction_band_eV": 1.29}, {"charges": "0/-1", "above_valence_band_eV": 2.56, "below_conduction_band_eV": 0.6}]}, "structure": {"cell": {"a": 9.824}, "sites": [["Rb", "8c", 0.25, 0.25, 0.25], ["Pt", "4a", 0, 0, 0], ["Cl", "24e", 0.2374, 0, 0]], "relaxed_in": "r²SCAN+rVV10", "starting_structure": "a measured one from the Crystallography Open Database"}, "ground_state": {"method": "r²SCAN+rVV10", "program": "our DFT code", "energy_above_hull_meV_per_atom": 0, "magnetic_order": "none"}, "notes_on_the_results": {"notes": ["VASP then ran HSE06 on four of the defect's structures and on the perfect cell, with the atoms held. Those are the states that were stable in r²SCAN or might become so, and the hybrid hasn't tested any other charge. The valence-band top is the perfect cell's highest level, moved by r²SCAN's step from its k-point to the true top, and the gap of 3.2 eV is HSE06's by our DFT code. These values leave out spin–orbit coupling, which narrows the ground state's gap by 0.14 eV.", "As the Fermi level rises through the gap, the defect's charge goes from +1 to 0, then −1. (+1/0) lies 1.86 eV above the valence-band top and 1.29 eV below the conduction-band bottom. (0/−1) lies 2.56 eV above the valence-band top and 0.60 eV below the conduction-band bottom.", "Counting from the valence-band top, the study from r²SCAN+rVV10's energies, in the same gap, has (+1/0) at 1.36 eV; (0/−1) unsettled at 2.87 eV. That study's energy at a charge of 0 isn't plain r²SCAN's, whose self-interaction tends to spread a carrier. The trapped electron's energy is taken from its orbital, as calculated in the same structure without that carrier.", "At a charge of +1, it has 1 Cl at 1.44 Å. At a charge of 0, with one unpaired electron and 89% of the atoms' spin on one Pt and one Cl, it has 1 Cl at 1.35 Å. At a charge of −1, it has 1 Pt at 1.60 Å and 1 Cl at 1.63 Å, and one Cl atom has moved 0.8 Å away from it.", "With self-interaction taken out, the study in r²SCAN traps an electron 1.79 eV from the conduction-band bottom, at a charge of 0. Methods can differ by half an eV or more on such a carrier, even on one structure.", "In the study in r²SCAN, the last electron at a charge of −1 is bound hardly more deeply, if at all, than one that traps itself in the perfect crystal, which gains 0.26 eV with its self-interaction avoided. So it may belong or pass to the host, and that charge may not be stable. In such a compound of Pt, HSE06's gap may be too wide as well as too narrow, and the levels' depths err with it."], "on_the_method": {"known_error": "This sort of defect wasn't checked systematically, but donors' levels deeper than 0.1 eV were 0.3 eV from measured ones on average, and anion vacancies' 0.5 eV."}}, "run_times": {"this_property": ["Our DFT code, r²SCAN single point, 2 runs (9 atoms): 5 s (4×4×4 k-mesh) and 9 s (6×6×6 k-mesh) on 4 vCPUs (AMD EPYC).", "Our DFT code, r²SCAN single point with band energies, 2 runs (9 atoms, 4×4×4 k-mesh): 6 s (bands at 3 k-points) and 9 s (bands at 20 k-points) on 4 vCPUs (AMD EPYC).", "Our DFT code, HSE06 single point (9 atoms, 4×4×4 k-mesh): 18 s on 16 vCPUs (AMD EPYC).", "Our DFT code, r²SCAN single point with band energies (9 atoms, 5×5×5 k-mesh, bands at 4 k-points): 9 s on 4 vCPUs (AMD EPYC).", "Our DFT code, r²SCAN DFPT Γ-point phonons, permittivity and Born charges with their ground state (9 atoms, 4×4×4 k-mesh, further k-points of its own for the field's response): 18 s on 16 vCPUs (AMD EPYC).", "pydefect, finite-size charge corrections, 18 runs: 2 to 3 s each on 4 vCPUs, summing to 39 s.", "Its runs, timed or not, include those on the perfect crystal, and the semilocal search for the defect's structures."]}}